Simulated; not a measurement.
{"formula": "IrPdB", "space_group": "Fdd2", "property": "Bader charges", "method": {"name": "r²SCAN, with Bader's analysis of the density", "program": "our DFT code", "known_error": "In our tests on over 100 crystals, our DFT code's and VASP's mean charges of an element differed by 0.01 e in the median, and by about 0.3 e at most, in perchlorates, where our DFT code's match a calculation with all the electrons."}, "notes": ["A Bader charge is not an oxidation state: in a salt it's usually smaller, and in an alloy it also counts how the atoms share the space.", "Our own script averages the atoms' charges, and gives any maximum of the density on a bond between two like atoms of a non-metal or metalloid to those atoms.", "Electrons between the atoms, as in an electride, count as an atom's unless the density has a maximum there.", "The values leave out spin–orbit coupling."], "structure": {"cell": {"a": 8.793, "b": 10.174, "c": 6.645}, "sites": [["Ir", "16b", 0.0121, 0.1328, 0], ["Pd", "16b", 0.0878, 0.1148, 0.5909], ["B", "16b", 0.0604, 0.236, 0.2679]], "relaxed_in": "r²SCAN", "starting_structure": "a measured one from the Crystallography Open Database"}, "values": {"mean_charges_e": {"Ir": -0.32, "Pd": 0.05, "B": 0.27}, "mean_basin_volumes_Å3": {"Ir": 15.9, "Pd": 15.0, "B": 6.2}}, "ground_state": {"method": "r²SCAN", "program": "our DFT code", "energy_above_hull_meV_per_atom": 0, "magnetic_order": "none"}, "run_times": {"this_property": ["Our DFT code, r²SCAN single point with Bader charges (12 atoms, 576 k-points): 56 s on 4 vCPUs (AMD EPYC)."]}}